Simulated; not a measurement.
{"formula": "CoMn2O4", "space_group": "P1", "property": "Bader charges", "method": {"name": "r²SCAN+U (U = 2.3 eV on Co and 1.7 eV on Mn), with Bader's analysis of the density", "program": "our DFT code", "known_error": "In our tests on over 100 crystals, our DFT code's and VASP's mean charges of an element differed by 0.01 e in the median, and by about 0.3 e at most, in perchlorates, where our DFT code's match a calculation with all the electrons."}, "notes": ["Sites are numbered by element in the order of the structure's list, and are given only where an element's atoms differ by 0.05 e or more.", "A Bader charge is not an oxidation state: in a salt it's usually smaller, and in an alloy it also counts how the atoms share the space.", "Our own script averages the atoms' charges, and gives any maximum of the density on a bond between two like atoms of a non-metal or metalloid to those atoms.", "The remaining notes are on the crystal's structure and ground state.", "In our tests on oxides, the gap in r²SCAN with a U missed measured ones by 0.5 eV on average, and was about as often too wide as too narrow.", "r²SCAN+U can choose the wrong magnetic order, or give one to a crystal that really has none."], "caution": "The crystal's structure or ground state is in some doubt; see the notes after the results.", "structure": {"cell": {"a": 6.17, "b": 6.175, "c": 8.097, "alpha": 90.05, "beta": 89.9, "gamma": 82.02}, "sites": [["Co", "1a", 0, 0, 0], ["Co", "1a", 0.0002, 0.4991, 0.2494], ["Co", "1a", 0.5017, 0.4995, 0.5024], ["Co", "1a", 0.752, 0.4966, 0.8781], ["Mn", "1a", 0.2486, -0.0002, 0.3741], ["Mn", "1a", 0.2498, 0.5031, 0.8789], ["Mn", "1a", 0.5014, -0.0014, 0.7525], ["Mn", "1a", 0.5035, 0.748, 0.127], ["Mn", "1a", 0.503, 0.2511, 0.1263], ["Mn", "1a", 0.7518, -0.0006, 0.3748], ["Mn", "1a", 1.0014, 0.7459, 0.6247], ["Mn", "1a", 0.9976, 0.2495, 0.6264], ["O", "1a", 0.0074, 0.2334, 0.3868], ["O", "1a", 0.2284, 0.0053, 0.6116], ["O", "1a", 0.2341, 0.5062, 0.6394], ["O", "1a", 0.2683, 0.4931, 0.1158], ["O", "1a", 0.2686, 0.9913, 0.1367], ["O", "1a", 0.4937, 0.7672, 0.3652], ["O", "1a", 0.5097, 0.7246, 0.8908], ["O", "1a", 0.5091, 0.232, 0.365], ["O", "1a", 0.4984, 0.2744, 0.8912], ["O", "1a", 0.733, 0.005, 0.1366], ["O", "1a", 0.7352, 0.5037, 0.1139], ["O", "1a", 0.7669, 0.4932, 0.6415], ["O", "1a", 0.7734, 0.9936, 0.6113], ["O", "1a", 1.0041, 0.7307, 0.8645], ["O", "1a", 0.9942, 0.7649, 0.386], ["O", "1a", 0.9943, 0.2676, 0.8653]], "relaxed_in": "r²SCAN+U (U = 2.3 eV on Co and 1.7 eV on Mn)", "starting_structure": "a calculated one from the Alexandria database"}, "values": {"mean_charges_e": {"Co": 1.43, "Mn": 1.78, "O": -1.25}, "charges_of_unlike_sites_e": {"Co1": 1.39, "Co2": 1.39, "Co3": 1.39, "Co4": 1.54, "Mn1": 1.81, "Mn2": 1.81, "Mn3": 1.54, "Mn4": 1.81, "Mn5": 1.81, "Mn6": 1.81, "Mn7": 1.81, "Mn8": 1.81, "O1": -1.25, "O2": -1.28, "O3": -1.25, "O4": -1.25, "O5": -1.25, "O6": -1.25, "O7": -1.23, "O8": -1.25, "O9": -1.26, "O10": -1.26, "O11": -1.2, "O12": -1.21, "O13": -1.28, "O14": -1.24, "O15": -1.25, "O16": -1.21}, "mean_basin_volumes_Å3": {"Co": 10.4, "Mn": 8.4, "O": 12.3}}, "ground_state": {"method": "r²SCAN+U", "program": "our DFT code", "energy_above_hull_meV_per_atom": 29, "magnetic_order": "antiferromagnetic"}, "notes_on_the_results": {"notes": ["The remaining notes are on the crystal's structure and ground state.", "The crystal lies 29 meV per atom above another structure of this formula, one from the Materials Project in space group I4_1/amd."]}, "run_times": {"this_property": ["Our DFT code, r²SCAN+U single point with Bader charges (56 atoms, 72 k-points, spin-polarised): 13 min on 16 vCPUs (AMD EPYC)."]}}